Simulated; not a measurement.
{"formula": "TlLaSe2", "space_group": "P6_3/mmc", "property": "relaxed structure and formation energy", "method": {"name": "r²SCAN+rVV10", "program": "our DFT code"}, "notes": ["A learned potential took the relaxation's first steps, and DFT finished it. No distortion of lower symmetry was looked for, except any that an order of spins or orbitals brings, so the crystal may be unstable against one.", "The values with spin–orbit coupling rest on a further run, with no atom moved. All the others leave it out. In our tests on six compounds, our DFT code and VASP differed by 0.01 eV per atom on average in the coupling's effect on the formation energy.", "The hull is built from a list of measured and predicted phases of these elements, in the same method. Most of those were relaxed by a learned potential and then loosely by DFT, which in a few left the potential's cell as it was.", "Without spin–orbit coupling, which lowers free atoms of Tl, Pb, Bi and Po, the cohesive energy is too high.", "The gap in r²SCAN+rVV10 is typically 20 to 30% too narrow, by our tests.", "With spin–orbit coupling a gap in r²SCAN+rVV10 is usually too narrow, so it needn't be nearer the real one than the gap without."], "structure": {"cell": {"a": 4.373, "c": 15.337}, "sites": [["Tl", "2c", "1/3", "2/3", 0.25], ["La", "2a", 0, 0, 0], ["Se", "4f", "1/3", "2/3", 0.6071]], "relaxed_in": "r²SCAN+rVV10", "before_relaxation": {"source": "a calculated one from the Alexandria database", "space_group": "P6_3/mmc", "cell": {"a": 4.415, "c": 15.499}, "sites": [["Tl", "2c", "1/3", "2/3", 0.25], ["La", "2a", 0, 0, 0], ["Se", "4f", "1/3", "2/3", 0.6053]]}}, "values": {"formation_energy_eV_per_atom": -1.638, "energy_above_hull_meV_per_atom": 7, "cohesive_energy_eV_per_atom": 4.63, "band_gap_eV": 1.96, "gap_is_direct": false, "least_direct_gap_eV": 2.45, "density_g_per_cm3": 6.55, "volume_Å3_per_atom": 31.75, "magnetic_order": "none", "formation_energy_with_spin_orbit_eV_per_atom": -1.601, "band_gap_with_spin_orbit_eV": 1.83, "least_direct_gap_with_spin_orbit_eV": 2.42, "dimensions_of_bonding": 3, "is_polar": false, "nearest_neighbours_Å": {"La–Se": 3.01, "Tl–Se": 3.34}, "neighbours": {"Tl": "6 Se at 3.34 Å [TlSe₆ trigonal prism]", "La": "6 Se at 3.01 Å [LaSe₆ octahedron, angles 87 to 93°]", "Se": "3 La at 3.01 Å and 3 Tl at 3.34 Å"}, "lowest_mixture_of_other_formulas": [{"formula": "TlLa5Se8", "space_group": "I-4", "share_of_atoms": 0.7, "formation_energy_eV_per_atom": -2.163, "structure_is_from": "the Materials Project"}, {"formula": "Tl2Se", "space_group": "P3", "share_of_atoms": 0.3, "formation_energy_eV_per_atom": -0.424, "structure_is_by_analogy": true}], "energy_above_that_mixture_meV_per_atom": 3}, "notes_on_the_results": {"notes": ["Through its 6 Se, Tl shares edges with 6 Tl and 6 La, and corners with 6 La. Through its 6 Se, La shares edges with 6 Tl and 6 La, and corners with 6 Tl.", "The formation energy is relative to hcp Tl, double hcp La and trigonal Se.", "The crystal lies 7 meV per atom above another structure of this formula, one built by analogy with a form of TlPrSe₂, in space group R-3m. That structure has a formation energy of −1.645 eV per atom and 31.7 Å³ per atom, and is listed with 4 atoms in its primitive cell. On its own mesh of k-points, that structure's gap is 1.9 eV in r²SCAN+rVV10.", "No moments survive from a start with parallel spins.", "The band gap is indirect, from Γ to M. The least direct gap lies at M."], "on_the_method": {"known_error": "On compounds with a large volume per atom in our tests, it missed measured formation enthalpies by 0.06 eV per atom and volumes by 1.7% on average. Its competing phases and elements may have used any of our builds. Put on one zero, their energies agreed within 0.13 meV per atom in nine of ten, but about one magnetic run in fifty ended in another state."}}, "run_times": {"relaxation_and_ground_state": ["The learned potential PET-MAD, first guess at the structure, which DFT may not use (8 atoms): 11 s on 4 vCPUs (Intel Xeon).", "Our DFT code, r²SCAN+rVV10 single point, 2 runs (8 atoms, 50 k-points): 9 s and 16 s (spin-polarised) on 4 vCPUs (Intel Xeon).", "Our DFT code, r²SCAN+rVV10 relaxation (8 atoms, 50 k-points, 5 steps): 13 s on 4 vCPUs (Intel Xeon).", "Our DFT code, r²SCAN+rVV10 relaxation (8 atoms, 243 k-points, 4 steps): 12 s on 16 vCPUs (Intel Xeon).", "Our DFT code, r²SCAN+rVV10 single point with band energies, 2 runs (8 atoms, 54 k-points): 8 s (bands at 11 k-points) and 10 s (bands at 47 k-points) on 4 vCPUs.", "Our DFT code, r²SCAN+rVV10+SOC single point with band energies, 2 runs (8 atoms, 50 k-points): 11 s (bands at 9 k-points) and 16 s (with a search for the band edges over many further k-points) on 16 vCPUs (Intel Xeon).", "Together these used 15 vCPU-minutes."]}}